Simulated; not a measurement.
{"formula": "Sc2Mn3Ni", "space_group": "C2/m", "property": "altermagnetism and spin splitting", "method": {"name": "r²SCAN", "program": "dft", "known_error": "Its classing of a given order agreed with a second analysis for all 137 antiferromagnets in our tests, so it is as sure as the calculated order and structure."}, "notes": ["The remaining notes are on the crystal's structure and ground state.", "A non-collinear magnetic order, of which none was calculated, may be lower.", "r²SCAN can give a metal moments that are too large, or that the real one lacks, and can choose the wrong order.", "r²SCAN's large moments on Mn made several metals' volumes over 5% too large in our tests."], "caution": "The crystal's structure or ground state is in some doubt; see the notes after the results.", "values": {"is_altermagnet": false, "largest_spin_moment_within_a_sphere_μB": 3.35}, "structure": {"cell": {"a": 8.989, "b": 5.065, "c": 5.122, "beta": 124.77}, "sites": [["Sc", "4i", 0.375, 0, 0.6223], ["Mn", "2a", 0, 0, 0], ["Mn", "4e", 0.25, 0.25, 0], ["Ni", "2c", 0, 0, 0.5]], "relaxed_in": "r²SCAN", "starting_structure": "a calculated one from the Alexandria database"}, "ground_state": {"method": "r²SCAN", "program": "dft", "energy_above_hull_meV_per_atom": 20, "magnetic_order": "antiferromagnetic"}, "notes_on_the_results": {"notes": ["In the calculated order, spins are opposed in all of the Mn2–Mn2 pairs at 2.53 Å and in half of the Mn1–Mn2 pairs at 2.58 Å. An element's sites are numbered as they come in the structure. The real crystal's pattern can be another.", "It isn't an altermagnet, since a translation takes one spin's atoms to the other's, which makes the two spins' bands the same at every k-point. None of the orders that were searched is one.", "The remaining notes are on the crystal's structure and ground state.", "In its magnetic order, a distortion shifts atoms by up to 0.08 Å, which is averaged out in the structure that is given."]}}